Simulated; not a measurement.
{"formula": "Y5Sn3", "space_group": "P6_3/mcm", "property": "relaxed structure and ground state", "method": {"name": "LAK", "program": "VASP 6.6.1", "in_general": "The crystal is relaxed with density functional theory in VASP, a plane-wave PAW code, using LAK, a meta-GGA functional, with spin. DFT starts from a learned potential's guess (PET-MAD or PET-OMat) where that lies near the starting structure, and from the starting structure too where the guess goes far. A few collinear magnetic orders are tried wherever a moment survives, and the relaxation keeps the starting symmetry unless such an order lowers it. All this is at 0 K, for perfectly ordered crystals, without zero-point energy, spin–orbit coupling, a Hubbard U or long-range dispersion forces. VASP gives the energies, forces and stresses, and our own optimiser moves the atoms and the cell, with the stress corrected for the finite cutoff."}, "caution": "Some of these results are doubtful; see the notes after them.", "structure": {"cell": {"a": 9.082, "c": 6.655}, "sites": [["Y", "4d", "1/3", "2/3", 0], ["Y", "6g", 0.2394, 0, 0.25], ["Sn", "6g", 0.6047, 0, 0.25]], "relaxed_in": "LAK", "starting_structure": "a measured one from the Crystallography Open Database", "before_relaxation": {"space_group": "P6_3/mcm", "cell": {"a": 8.902, "c": 6.536}, "sites": [["Y", "4d", "1/3", "2/3", 0], ["Y", "6g", 0.25, 0, 0.25], ["Sn", "6g", 0.61, 0, 0.25]]}}, "values": {"volume_Å3_per_atom": 29.71, "density_g_per_cm3": 5.59, "formation_energy_eV_per_atom": -0.728, "band_gap_eV": 0.0, "magnetic_order": "none"}, "measured": ["Measured at an unlisted temperature: a = 8.902 Å and c = 6.536 Å (Acta Chemica Scandinavica 18, 2394, 1964; COD 1527516). The relaxed volume is 6.0% larger. In the measured cell, the relaxed fractional coordinates put every atom within 0.10 Å of its measured place."], "notes_on_the_results": {"notes": ["Relaxed Y₅Sn₃: space group P6_3/mcm, 16 atoms in the primitive cell, 29.71 Å³ per atom, 5.59 g/cm³", "Neighbours: Y1 has 6 Sn at 3.25 Å and 8 Y (2 at 3.33 and 6 at 3.90 Å). Y2 has 5 Sn (2 at 3.13, 1 at 3.32 and 2 at 3.62 Å) and 10 Y (2 at 3.77, 4 at 3.90 and 4 at 3.98 Å). Sn has 9 Y at 3.13 to 3.62 Å. The shortest Sn–Sn distance is 3.83 Å.", "Formation energy: −0.728 eV per atom, from hcp Y (space group P6_3/mmc, ferromagnetic in LAK, unlike the real metal) and grey Sn (space group Fd-3m).", "Magnetism: no moments. No lower state came from starting with parallel spins.", "Band gap (LAK): none, so it is a metal. The density of states at the Fermi level, averaged over about 0.1 eV, is 0.55 per eV per atom.", "With the PAW file Sn_sv_GW, LAK's forces can be rough on this run's grid, so the atoms' positions and the cell may be slightly off."], "on_the_method": {"caveats": ["With the PAW file Sn_sv_GW, LAK's forces can be rough on this run's grid, so the atoms' positions and the cell may be slightly off."]}}, "run_times": {"this_calculation": ["VASP, LAK single point, 3 runs (16 atoms, light settings): from 9.3 min (80 k-points) to 23 min (80 k-points, spin-polarised) on 4 vCPUs (AMD EPYC), summing to 42 min.", "VASP, LAK single point (16 atoms, 150 k-points): 6.7 min on 16 vCPUs (AMD EPYC).", "The learned potential PET-OMat, finite-difference Hessian to precondition DFT's relaxation, 2 runs (16 atoms): 9 to 14 s each on 4 vCPUs (AMD EPYC).", "VASP, LAK relaxation, 2 runs (16 atoms): 15 min (150 k-points, 4 steps) and 19 min (80 k-points, 5 steps) on 16 vCPUs (AMD EPYC).", "VASP, LAK single point with band energies (16 atoms, 150 k-points, bands at 35 k-points): 13 min on 16 vCPUs (AMD EPYC).", "Together these used 17 vCPU-hours."]}}